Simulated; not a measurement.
{"formula": "Mn2PdO6", "space_group": "P-31m", "property": "band gap and magnetic moments under pressure", "method": {"name": "r²SCAN+U+rVV10 (U = 1.7 eV on Mn), from cells of slightly less and more volume with the shape and atoms relaxed, at 0 K", "program": "dft", "known_error": "In our tests of r²SCAN on nine mostly stiff crystals without moments, the gap's dE/d ln V was on average 1.0 eV from the measured one and its dE/dP 7 meV per GPa, though a soft crystal's error per GPa can be many times that, and those tests say nothing of a magnet's slopes."}, "notes": ["Its molecules, chains or layers are only weakly bound to one another, so the modulus, and any slope per GPa, is rough.", "The remaining notes are on the crystal's structure and ground state.", "In our tests on oxides, the gap in r²SCAN with a U missed measured ones by 0.5 eV on average, and was about as often too wide as too narrow.", "r²SCAN+U+rVV10 can choose the wrong magnetic order, or give one to a crystal that really has none."], "structure": {"cell": {"a": 5.052, "c": 4.375}, "sites": [["Mn", "2c", "1/3", "2/3", 0], ["Pd", "1a", 0, 0, 0], ["O", "6k", 0.3462, 0, 0.2197]], "relaxed_in": "r²SCAN+U+rVV10 (U = 1.7 eV on Mn)", "starting_structure": "a calculated one from the Alexandria database"}, "values": {"gap_slope_with_pressure_meV_per_GPa": -25.1, "gap_slope_with_log_volume_eV": 1.07, "least_direct_gap_slope_with_log_volume_eV": 1.31, "log_moment_slope_with_log_volume": 0.1, "hydrostatic_bulk_modulus_GPa": 42.9}, "ground_state": {"method": "r²SCAN+U+rVV10", "program": "dft", "energy_above_hull_meV_per_atom": 78, "band_gap_eV": 1.98, "magnetic_order": "antiferromagnetic"}, "notes_on_the_results": {"notes": ["With 2% less and more volume (steps of 0.02 in ln V), and the shape and atoms relaxed, in the same magnetic order, the pressure changes by +0.97 and −0.75 GPa, which is a bulk modulus of 42.9 GPa. Each 1% of volume changes a by 0.05% and c by 0.90%.", "The r²SCAN+U+rVV10 gap changes by −22 meV when squeezed and by +21 meV when stretched, so dE/d ln V is 1.07 eV and dE/dP is −25.1 meV per GPa.", "The least direct gap changes by −27 meV when squeezed and by +25 meV when stretched, so its dE/d ln V is 1.31 eV and its dE/dP is −30.6 meV per GPa.", "The integral of the spin density's size, which is 0.75 μB per atom, changes by −0.21% when squeezed and by +0.19% when stretched, so d ln m/d ln V is 0.10."]}, "run_times": {"this_property": ["r²SCAN+U+rVV10 relaxation in a fixed cell, 5 runs (18 atoms, 320 k-points, spin-polarised): from 8 s (1 step) to 56 s (4 steps) on 16 vCPUs, summing to 1.7 min.", "r²SCAN+U+rVV10 single point with band energies, 3 runs (18 atoms, 320 k-points, bands at 27 k-points, spin-polarised): 9 to 10 s each on 16 vCPUs (AMD EPYC), summing to 28 s.", "Together these used 35 vCPU-minutes."]}}